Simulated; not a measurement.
{"subject": "Diffusion of one H adatom on Ru(0001)", "series": ["Adatoms on Ru(0001), in which the adatom changes", "H adatoms on metals' close-packed faces, in which the substrate's metal changes"], "substrate": "The cell has Ru₆₄ and one adatom, in 10.79 × 10.79 Å at 60°, and is 21.9 Å high. It was cut from the hcp crystal (a = 2.697 Å in r²SCAN+rVV10, and r²SCAN+rVV10's c/a of 1.577), with close-packed rows along x, and its lowest 32 atoms are held. The clean slab was relaxed in each semilocal method, also from one random shake, which found nothing lower by over 0.02 eV. No other reconstruction was tried, whatever the real face does.", "method": {"r²SCAN+rVV10": "Plane-wave PAW in the DFT code, with a cutoff of 510 eV (the middle of a smooth one), 3 × 3 k-points centred on Γ, Gaussian smearing of 0.15 eV extrapolated to zero, and a dipole correction. Sites and saddles were run without spin, unless a test of each found a lower magnetic state. Each site and saddle is converged to 0.03 eV/Å on DFT's own forces, and each saddle's DFT curvature along its path is negative or nearly zero, unless a doubt says otherwise. Forces had an SCF tolerance of 1e-6 eV an atom, which is looser than the default. Each energy had the default, and the program's search for lower electronic states.", "PBEsol": "Converged in the same way at its own lattice constant (-0.2%), with a cutoff of 510 eV. Its points began at r²SCAN+rVV10's, and it had no search of its own for other sites or paths.", "RPBE": "Converged in the same way at its own lattice constant (+1.4%), with a cutoff of 510 eV. Its points began at r²SCAN+rVV10's, and it had no search of its own for other sites or paths.", "search": "The learned potential PET-MAD-S v1.6.0, corrected to this case's 13 r²SCAN+rVV10 points, proposed the structures. From 6 unlike places it found 2 sites and traced 2 paths between sites. Exchange with the surface's atoms isn't covered. Every energy here is DFT's, but which sites a saddle joins, and the stability of each point in other directions, rest on that corrected potential.", "left_out": "The energies have no zero-point or thermal part, and no spin–orbit coupling. The cell is neutral, and the surface has no defects but those named."}, "known_errors": ["Against 87 measured barriers on flat faces, mostly of metals, r²SCAN+rVV10's median error is 26% (0.08 eV), more often too high than too low, which misses our mark of 20%. Between cases that share an adatom or a substrate and differ by over 0.1 eV, it has the right order in 169 of 186 pairs, with a mean error of 47% of the mean difference. The measurements have errors too, and those of different laboratories sometimes differ severalfold. On the 67 that all three have, the median errors are 25% in r²SCAN+rVV10, 26% in PBEsol and 19% in RPBE.", "Against 26 measured adsorption energies of metal atoms, nearly all on metals, r²SCAN+rVV10's median error is 26% (0.53 eV; always guessing the measured median gives 15%), and it binds too strongly in 21. That misses our mark of 10%.", "A harder search from other starts, begun on another potential, was made for 24 random cases of this sort. It changed none of 31 barriers by over 0.03 eV, and 2 more had a value in only one of the searches. Rearranged structures are only met by chance, and it met one over 0.1 eV below the usual search's lowest in 1 of those cases. In one its lowest site was 1.6 eV (20%) higher.", "In 15 random cases on flat metals, two more layers with a finer k-mesh and more vacuum changed barriers by a mean of 0.01 eV (2% of their mean size) and at most 0.03 eV, and adsorption energies by a mean of 0.04 eV (1% or less of their mean size) and at most 0.14 eV. In 1 case the larger cell gave no barrier. In one more the two cells' lowest sites were unlike structures, 2.8 eV apart.", "In 11 random cases on flat metals, a wider cell changed barriers by a mean of 0.01 eV (3% of their mean size) and at most 0.07 eV, and adsorption energies by a mean of 0.04 eV (1% of their mean size) and at most 0.11 eV. In one more the two cells' lowest sites were unlike structures, 1.1 eV apart."], "meanings": "An adsorption energy is from the clean slab and the free atom, and is negative where the atom binds. A barrier for hopping is the highest saddle on the lowest route that was found from the adatom's lowest site to a copy of it, less that site's energy. A structure counts as rearranged, and not as a site, if an atom of the slab has left its place, or if the adatom lies over 2 Å below where it would touch the slab from above (by covalent radii).", "doubts": ["Some of these results are doubtful; see the notes after them."], "energies_eV": {"barrier for hopping, in the easiest direction": {"r²SCAN+rVV10": 0.146, "PBEsol": 0.154, "RPBE": 0.135}, "adsorption energy": {"r²SCAN+rVV10": -3.055, "PBEsol": -3.14, "RPBE": -2.781}}, "agreement_between_methods": ["The barrier for hopping spans 0.019 eV among these 3 methods, or 13% of their mean size.", "The adsorption energy spans 0.359 eV among these 3 methods, or 12% of their mean size.", "They agree on the sign of each energy that more than one of them gives."], "rates_per_second": {"about": "At 25, 100, 250 and 400 °C, for crossing one copy of that saddle from the site that its barrier counts from, by transition-state theory with no tunnelling or recrossing. Every method takes r²SCAN+rVV10's prefactors, which treat the adatom alone, on a held slab, as a quantum harmonic oscillator. The prefactors haven't been checked against measurements, and an error of 0.1 eV in a barrier changes a rate 49-fold at 25 °C and 5.6-fold at 400 °C.", "hopping, in the easiest direction": {"prefactor": "1.8e13, 1.7e13, 1.7e13, 1.7e13 (from vibrations of 24.2, 24.3 and 33.3 THz at the site, and 30.4 and 37.7 THz across the saddle)", "note": "The barrier is under 3 kT from 250 °C in RPBE, and from 400 °C in r²SCAN+rVV10 and PBEsol. The motion is then no longer by separate hops, and the rate is only a scale.", "r²SCAN+rVV10": "6.1e10, 1.9e11, 6.7e11, 1.4e12", "PBEsol": "4.5e10, 1.4e11, 5.6e11, 1.2e12", "RPBE": "9.4e10, 2.6e11, 8.5e11, 1.7e12", "fastest_over_slowest": "2.1, 1.8, 1.5, 1.4"}}, "routes_in_r²SCAN+rVV10": {"barrier for hopping, in the easiest direction": "Routes of this height span the whole plane. On the corrected potential one of them has 2 moves, of 1.6 and 1.6 Å, and advances by (-2.7, 0.0) Å."}, "sites_and_saddles_in_r²SCAN+rVV10": {"lowest site": {"place": "an fcc hollow (above no atom of the second layer)", "nearest_neighbours_A": "3 Ru at 1.89", "height_over_the_clean_slab's_outermost_atom_A": 1.07, "most_displaced_atom_of_the_slab": "Ru, by 0.03 Å", "adatom's_Bader_charge_e": -0.29, "adatom's_Hirshfeld_moment_muB": 0.0, "change_in_the_work_function_eV": 0.0, "atoms_around_the_adatom_A": "H 0.00 0.00 0.00; Ru 0.00 -1.58 -1.05; Ru 1.36 0.79 -1.05; Ru -1.36 0.79 -1.05; Ru 2.71 -1.56 -1.07; Ru -2.71 -1.56 -1.07; Ru 0.00 3.13 -1.07; Ru -1.35 -0.78 -3.12; Ru 1.35 -0.78 -3.12; Ru 0.00 1.56 -3.12"}, "saddle of the hop": {"energy_over_the_lowest_site_eV": 0.146, "place": "a bridge", "nearest_neighbours_A": "1 Ru at 1.80, 1 Ru at 1.81", "height_over_the_clean_slab's_outermost_atom_A": 1.21, "most_displaced_atom_of_the_slab": "Ru, by 0.03 Å", "adatom's_Bader_charge_e": -0.26, "adatom's_Hirshfeld_moment_muB": 0.0, "change_in_the_work_function_eV": 0.01, "adatom's_rough_share_of_the_motion_along_the_path": 0.99, "atoms_around_the_adatom_A": "H 0.00 0.00 0.00; Ru 0.73 -1.15 -1.18; Ru -0.63 1.21 -1.18; Ru -1.98 -1.15 -1.20; Ru 2.09 1.21 -1.21; Ru -0.62 -0.36 -3.26; Ru -0.63 -3.48 -1.21; Ru -3.33 1.19 -1.21; Ru 3.42 -1.14 -1.21; Ru 0.72 3.54 -1.21; Ru 2.07 -0.36 -3.27; Ru 0.72 1.98 -3.27"}, "other site 1": {"energy_over_the_lowest_site_eV": 0.043, "place": "an hcp hollow (above an atom of the second layer)", "nearest_neighbours_A": "3 Ru at 1.89", "height_over_the_clean_slab's_outermost_atom_A": 1.06, "most_displaced_atom_of_the_slab": "Ru, by 0.04 Å", "adatom's_Bader_charge_e": -0.28, "adatom's_Hirshfeld_moment_muB": 0.0, "change_in_the_work_function_eV": 0.01, "atoms_around_the_adatom_A": "H 0.00 0.00 0.00; Ru 0.00 1.58 -1.03; Ru -1.37 -0.79 -1.03; Ru 1.37 -0.79 -1.03; Ru 0.00 0.00 -3.12; Ru -2.71 1.56 -1.06; Ru 2.71 1.56 -1.06; Ru 0.00 -3.13 -1.06; Ru -2.70 0.00 -3.12; Ru -1.35 2.34 -3.12; Ru 1.35 2.34 -3.12; Ru 1.35 -2.34 -3.12; Ru 2.70 0.00 -3.12; Ru -1.35 -2.34 -3.12"}}, "clean_surface": {"work_function_eV": {"r²SCAN+rVV10": 5.15, "PBEsol": 5.18, "RPBE": 4.84}, "top_layer's_d_band_centre_from_the_Fermi_level_eV": {"r²SCAN+rVV10": {"Ru": -1.57}}}, "free_atom": {"moment_muB": {"r²SCAN+rVV10": 1.0, "PBEsol": 1.0, "RPBE": 1.0}}, "notes_on_the_results": {"doubts": ["For the lowest site, saddle of the hop and other site 1, the program warned in r²SCAN+rVV10 that it couldn't rule out a lower magnetic state."]}, "run_times": ["r²SCAN+rVV10 relaxation of a bulk metal in the DFT code (2 atoms): 12 s on 8 vCPUs (AMD EPYC).", "r²SCAN+rVV10 relaxation of a clean slab (64 atoms): 898 s on 16 vCPUs (AMD EPYC).", "search for sites and paths on the learned potential PET-MAD-S v1.6.0 (65 atoms): 58 s on 8 vCPUs (AMD EPYC).", "r²SCAN+rVV10 single points that steer the search in the DFT code, 2 runs (65 atoms): 58 to 110 s each on 16 vCPUs (AMD EPYC).", "search for sites and paths on the learned potential PET-MAD-S v1.6.0, corrected to the DFT points so far, 6 runs (65 atoms): 52 to 205 s each on 8 vCPUs (AMD EPYC, Intel Xeon).", "r²SCAN+rVV10 points that settle a minimum, and its search for lower states, in the DFT code, 2 runs (65 atoms): 951 to 1,093 s each on 16 vCPUs (AMD EPYC).", "r²SCAN+rVV10 points that settle a saddle, and its search for lower states, in the DFT code (65 atoms): 920 s on 16 vCPUs (AMD EPYC).", "r²SCAN+rVV10 single point of a clean slab, with the search for lower states, in the DFT code (64 atoms): 890 s on 16 vCPUs (AMD EPYC).", "r²SCAN+rVV10 states of a free atom in the DFT code (1 atoms): 43 s on 8 vCPUs (AMD EPYC).", "r²SCAN+rVV10 single points for the adatom's vibrations in the DFT code, 2 runs (65 atoms): 158 to 159 s each on 16 vCPUs (AMD EPYC).", "PBEsol relaxation of a bulk metal in the DFT code (2 atoms): 8 s on 8 vCPUs (AMD EPYC).", "PBEsol relaxation of a clean slab, 2 runs (64 atoms): 13 to 207 s each on 16 vCPUs (AMD EPYC).", "PBEsol single point of a clean slab, with the search for lower states, in the DFT code (64 atoms): 236 s on 16 vCPUs (AMD EPYC).", "PBEsol states of a free atom in the DFT code (1 atoms): 8 s on 8 vCPUs (AMD EPYC).", "PBEsol points that settle a minimum, and its search for lower states, in the DFT code, 2 runs (65 atoms): 197 to 267 s each on 16 vCPUs (AMD EPYC).", "PBEsol points that settle a saddle, and its search for lower states, in the DFT code (65 atoms): 227 s on 16 vCPUs (AMD EPYC).", "RPBE relaxation of a bulk metal in the DFT code (2 atoms): 8 s on 8 vCPUs (AMD EPYC).", "RPBE relaxation of a clean slab, 2 runs (64 atoms): 14 to 187 s each on 16 vCPUs (AMD EPYC).", "RPBE single point of a clean slab, with the search for lower states, in the DFT code (64 atoms): 211 s on 16 vCPUs (AMD EPYC).", "RPBE states of a free atom in the DFT code (1 atoms): 10 s on 8 vCPUs (AMD EPYC).", "RPBE points that settle a minimum, and its search for lower states, in the DFT code, 2 runs (65 atoms): 216 to 223 s each on 16 vCPUs (AMD EPYC).", "RPBE points that settle a saddle, and its search for lower states, in the DFT code (65 atoms): 313 s on 16 vCPUs (AMD EPYC)."]}